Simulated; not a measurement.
{"formula": "Ca5Ag3", "space_group": "I4/mcm", "property": "Bader charges", "method": {"name": "r²SCAN, with Bader's analysis of the density", "program": "our DFT code", "known_error": "In our tests on over 100 crystals, our DFT code's and VASP's mean charges of an element differed by 0.01 e in the median, and by about 0.3 e at most, in perchlorates, where our DFT code's match a calculation with all the electrons."}, "notes": ["Sites are numbered by element in the order of the structure's list, and are given only where an element's atoms differ by 0.05 e or more.", "A Bader charge is not an oxidation state: in a salt it's usually smaller, and in an alloy it also counts how the atoms share the space.", "Our own script averages the atoms' charges, and gives any maximum of the density on a bond between two like atoms of a non-metal or metalloid to those atoms.", "Electrons between the atoms, as in an electride, count as an atom's unless the density has a maximum there."], "structure": {"cell": {"a": 7.951, "c": 14.966}, "sites": [["Ca", "4c", 0, 0, 0], ["Ca", "16l", 0.1692, 0.6692, 0.1451], ["Ag", "4a", 0, 0, 0.25], ["Ag", "8h", 0.3752, 0.8752, 0]], "relaxed_in": "r²SCAN", "starting_structure": "a measured one from the Crystallography Open Database"}, "values": {"mean_charges_e": {"Ca": 1.25, "Ag": -2.05}, "charges_of_unlike_sites_e": {"Ag1": -2.51, "Ag2": -1.82}, "mean_basin_volumes_Å3": {"Ca": 18.1, "Ag": 47.8}, "electrons_outside_the_atoms_per_formula_unit": 0.12}, "ground_state": {"method": "r²SCAN", "program": "our DFT code", "energy_above_hull_meV_per_atom": 0, "magnetic_order": "none"}, "notes_on_the_results": {"notes": ["The density has maxima away from the nuclei, whose 0.12 electrons per formula unit belong to no atom."]}, "run_times": {"this_property": ["Our DFT code, r²SCAN single point with Bader charges (16 atoms, 200 k-points): 21 s on 4 vCPUs (AMD EPYC)."]}}